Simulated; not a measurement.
{"formula": "Cr4RuIr", "space_group": "F-43m", "property": "optical response and colour of a metal", "method": {"name": "r²SCAN", "program": "dft", "known_error": "In our tests on 21 metals, its reflectance near 633 nm missed the measured one by 4 percentage points in the median, but by 19 to 28 in copper, TiN and AuAl₂, and in an earlier test by 38 in VN."}, "notes": ["The spectrum is that of independent particles, without local fields or spin–orbit coupling. The free electrons' damping isn't calculated, but taken as 0.1 eV. The transitions between bands are smeared by 0.1 eV, and their lifetimes, which would smooth peaks and dips, are left out.", "A reflectance is a flat surface's at normal incidence, and the colour is that of its mirror reflection in daylight. They and ε are means over polarisations. The film is free-standing and has that mean ε, and the sunlight is AM1.5G. The sphere is far smaller than the wavelength, and a value for a range is a mean over photon energy.", "The lowest plasmon is taken as the first energy at which ε₁ rises through zero with an ε₂ under 2, or under 5 if that zero is sharp. The strongest peak of energy loss can lie far higher. Over 8 eV ε₁ often grazes zero, so the plasmon can be many eV wide, and another zero could have counted. Its energy hasn't been tested against measurement.", "The remaining notes are on the crystal's structure and ground state.", "r²SCAN puts the magnetic metals Cr, Fe and Co too low in energy beside many of their compounds, so one that has been made can seem unstable, most of all where that element is among its competing phases."], "values": {"unscreened_plasma_energy_of_free_electrons_eV": 4.63, "lowest_plasmon_eV": 10.4, "interband_onset_eV": null, "reflectance_percent": {"450 nm": 66, "550 nm": 66, "633 nm": 67, "650 nm": 67}, "permittivity_at_633_nm": {"ε1": -2.5, "ε2": 45}, "interband_ε2": {"0.5 eV": 110, "0.75 eV": 98, "1 eV": 53, "1.25 eV": 41, "1.5 eV": 57, "2 eV": 45, "3 eV": 22, "5 eV": 13}, "plasmonic_quality_−ε1/ε2_at_633_nm": 0.06, "colour_CIELAB": {"L*": 86, "a*": -1, "b*": 0, "C*": 1}, "sunlight_absorbed_by_an_opaque_piece_percent": 32, "daylight_through_a_10_nm_film_percent": 9, "absorption_of_a_small_sphere_in_water_um2_per_um3": {"400 to 700 nm": 8.0, "700 to 1350 nm": 2.7}, "mean_interband_ε2_from_800_to_2500_nm": 69}, "structure": {"cell": {"a": 6.622}, "sites": [["Cr", "16e", 0.6253, 0.6253, 0.6253], ["Ru", "4a", 0, 0, 0], ["Ir", "4c", 0.25, 0.25, 0.25]], "relaxed_in": "r²SCAN", "starting_structure": "a calculated one from the Alexandria database"}, "ground_state": {"method": "r²SCAN", "program": "dft", "energy_above_hull_meV_per_atom": 192, "magnetic_order": "none"}, "notes_on_the_results": {"notes": ["The mean ε₁ first rises through zero at 1.17 eV, but with an ε₂ of 43 that is too damped to count as a plasmon. The lowest zero that is sharp, or has little loss, is the plasmon at 10.40 eV.", "Up to 8 eV, the mean ε₂ of the transitions between bands has a local peak of 56 at 1.6 eV. It is already over 1 at 0.3 eV, the lowest energy that is looked at, so no onset is given. A clear window, in which it stays under 1 just above the plasmon, is looked for only where the plasmon lies under 5 eV.", "The absorption of a small sphere of it in water has no strong, clear peak between 0.5 and 5 eV, but rises to 32 μm² per μm³ by 5 eV. The sphere's plasmon needs ε₁ near −3.5 and a small ε₂."]}, "run_times": {"this_property": ["r²SCAN single point with independent-particle optics (6 atoms, 9×9×9 k-mesh, 99 bands, k·p interpolation between the k-points): 39 s on 4 vCPUs (AMD EPYC)."]}}